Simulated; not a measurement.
{"formula": "La2PdCu3As4", "space_group": "P-4m2", "property": "Bader charges", "method": {"name": "r²SCAN, with Bader's analysis of the density", "program": "our DFT code", "known_error": "In our tests on over 100 crystals, our DFT code's and VASP's mean charges of an element differed by 0.01 e in the median, and by about 0.3 e at most, in perchlorates, where our DFT code's match a calculation with all the electrons."}, "notes": ["Sites are numbered by element in the order of the structure's list, and are given only where an element's atoms differ by 0.05 e or more.", "A Bader charge is not an oxidation state: in a salt it's usually smaller, and in an alloy it also counts how the atoms share the space.", "Our own script averages the atoms' charges, and gives any maximum of the density on a bond between two like atoms of a non-metal or metalloid to those atoms.", "Electrons between the atoms, as in an electride, count as an atom's unless the density has a maximum there."], "structure": {"cell": {"a": 4.361, "c": 9.833}, "sites": [["La", "2g", 0, 0.5, 0.2477], ["Pd", "1a", 0, 0, 0], ["Cu", "1b", 0.5, 0.5, 0], ["Cu", "2g", 0, 0.5, 0.6192], ["As", "1c", 0.5, 0.5, 0.5], ["As", "1d", 0, 0, 0.5], ["As", "2g", 0, 0.5, 0.8623]], "relaxed_in": "r²SCAN", "starting_structure": "a calculated one from the Alexandria database"}, "values": {"mean_charges_e": {"La": 1.63, "Pd": -0.45, "Cu": 0.05, "As": -0.74}, "charges_of_unlike_sites_e": {"Cu1": 0.12, "Cu2": 0.02, "As1": -0.64, "As2": -0.64, "As3": -0.84}, "mean_basin_volumes_Å3": {"La": 21.4, "Pd": 18.7, "Cu": 13.5, "As": 21.2}}, "ground_state": {"method": "r²SCAN", "program": "our DFT code", "energy_above_hull_meV_per_atom": 35, "magnetic_order": "none"}, "run_times": {"this_property": ["Our DFT code, r²SCAN single point with Bader charges (10 atoms, 486 k-points): 64 s on 4 vCPUs (AMD EPYC)."]}}